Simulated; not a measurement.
{"formula": "CaGeF6", "space_group": "R-3", "property": "refractive index and optical absorption", "method": {"name": "r²SCAN by independent particles, moved to HSE06's gap, without excitons, local fields, phonons or spin–orbit coupling", "program": "dft", "known_error": "In our tests on 54 crystals with direct gaps over 1.2 eV, it missed the refractive index measured below the gap by 3% on average, while Abbe numbers were about a quarter too high, and absorption near the edge was often only half the measured."}, "notes": ["The onsets rest on HSE06's gap, which is too narrow in such halides, and leave out excitons, which lower a real edge and so take back part of that error. In our tests on five, that gap lay from 1.5 eV under the measured edge of absorption to 0.3 above it.", "The remaining notes are on the crystal's structure and ground state.", "The gap of a halide in r²SCAN is typically 25 to 35% too narrow, by our tests."], "values": {"refractive_index_at_long_wavelengths": 1.39, "electronic_permittivity": 1.94, "refractive_index_at_589_nm": 1.4, "birefringence_at_long_wavelengths": 0.002, "birefringence_at_589_nm": 0.002, "abbe_number": 110, "onset_of_direct_absorption_at_1_per_μm_eV": 9.38, "onset_above_band_gap_eV": 0.4, "onset_of_direct_absorption_at_10_per_μm_eV": 9.72, "direct_absorption_at_589_nm_per_μm": 0, "efficiency_of_an_ideal_solar_cell_0.5_μm_thick_by_direct_absorption_percent": 0.0}, "structure": {"cell": {"a": 5.293, "c": 14.172}, "sites": [["Ca", "3a", 0, 0, 0], ["Ge", "3b", 0, 0, 0.5], ["F", "18f", 0.0433, 0.4044, 0.2402]], "relaxed_in": "r²SCAN", "starting_structure": "a calculated one, made by putting other elements into a structure from the Materials Project or the Crystallography Open Database and relaxing it with the learned potential PET-OMat"}, "ground_state": {"method": "r²SCAN", "program": "dft", "energy_above_hull_meV_per_atom": 0, "magnetic_order": "none"}, "notes_on_the_results": {"notes": ["Every transition is moved up by 1.50 eV, which makes the least direct gap 9.03 eV, as in HSE06. The band gap in HSE06 is 8.99 eV, and without phonons nothing is absorbed between the two.", "The transition across r²SCAN's least direct gap, at Γ, is forbidden or nearly so: its Kane energy 2|p|²/m is under 0.01 eV. The first transition at that point whose mean Kane energy is 1 eV or more lies 0.37 eV higher.", "Direct absorption that is under 1 per μm, but can still matter in a thick piece, begins at the least direct gap of 9.03 eV.", "The polarisations' onsets lie close together: their spread, from where one reaches 1 per μm to where all do, is 0.04 eV.", "Up to 16 eV, the mean ε₂, smoothed, has peaks of 1.4 at 10.8 eV, 0.65 at 12.0 eV, 3.5 at 13.6 eV and 1.6 at 14.8 eV."]}, "run_times": {"this_property": ["HSE06 single point (8 atoms, 4×4×4 k-mesh): 8 s on 16 vCPUs (AMD EPYC).", "r²SCAN single point with independent-particle optics, 2 runs (8 atoms, 162 k-points): 9 s (1 k-point for the optics, 26 empty bands) and 7.7 min (36 empty bands) on 4 vCPUs (AMD EPYC).", "Together these used 34 vCPU-minutes."]}}